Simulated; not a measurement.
{"material": "amorphous SiTiO₄ on 3C-SiC", "family": "amorphous insulators on silicon, germanium and other cubic channels", "design": {"channel": "3C-SiC", "host": "Si", "guest": "Ti", "share": 0.5, "nitrogen": 0}, "what": "one periodic stack of amorphous SiTiO₄ and 3C-SiC(001), with two interfaces", "formula": "Ti15C60O80Si85", "method": "A stack is periodic, with two abrupt interfaces on 3C-SiC(001), and has no native oxide, interlayer, hydrogen or fixed charge. Both of the channel's faces end in Si. The insulator has just enough extra anions to take the electrons of the faces' cut bonds. The insulator was melted and quenched between the faces by the learned potential PET-MAD, with every mass set to 25 u, under restraints that keep the channel whole, its back bonds free of anions, the anions apart and the film unpolarised. Then r²SCAN relaxed it for up to about eight steps at one k-point, with the channel's inner planes held, and lined up the two sides by the potentials at their atoms. The insulator's edges are medians over 6 cells of the glass alone, which PET-MAD quenched and r²SCAN relaxed. They are from PBE0 with 1/ε∞ of exact exchange, in one snapshot of PET-MAD's zero-point and 300 K vibrations. The channel's edges are HSE06's at r²SCAN's lattice, with the valence edge raised as spin–orbit coupling raises r²SCAN's. The code is our DFT code, but for the channel's lattice and spin–orbit shift and the glass's ε∞, which are VASP's.", "check_against_measurements": {"summary": "This method failed its check, against internal photoemission from one group on 12 channels and photoemission from seven groups on silicon. Between channels, a change in the insulator's conduction edge over the channel's valence edge was 0.68 eV off (root mean square), where 0.5 was allowed and predicting no change gives 0.70. A change of insulator was 0.69 eV off for electrons, against 0.64, and 0.87 for holes, against 0.92. Without silica, both were about twice as far off as predicting no change. Against internal photoemission, the conduction edges of insulators other than silica lay 0.5 eV too low on silicon, on average, and 0.5 eV too high on germanium. Barriers for holes were 0.7 eV too high on average, and Al₂O₃'s and HfO₂'s on silicon 0.9 to 2.3 eV too high. Nine of the alloy channels weren't compared, SiGe among them. The channel's gap, which the barrier for electrons subtracts, is unchecked, as are the density, the permittivity and the bonds.", "properties": {}}, "caveats": ["The potential feels no long-range field, and it sets where the ions near the interface end up, and so the interface's dipole. Melting eight pairs again in r²SCAN moved their mean barriers by up to 0.7 eV, and the standard errors leave that out.", "A stack has a gap if r²SCAN gives it over 0.3 eV at its one k-point. The others are averaged in, and the mean is unsound if they are the majority.", "By our own rule, a cell is partly crystallised if its cations' strongest Bragg peak is over half a perfect crystal's. Glassy ones have 0.15 to 0.4 of it, and some lie between.", "The hybrid's gaps of these glasses can miss those of real films by about 2 eV either way. Silica's is 9.9 eV against a measured 8.9 (Afanas'ev and Stesmans, 2000)."], "against_photoemission": "This very pair wasn't compared. In the check's SiO₂ on 3C-SiC, the insulator's conduction edge over the channel's valence edge is within 0.1 eV of one group's measured value, and the barrier for holes is 1.09 eV above what follows from that group's gap of the insulator. This design may miss by another amount.", "this_stack": {"electron_barrier_ev": 1.657, "hole_barrier_ev": 2.699, "r2scan_gap_at_one_k_point_ev": 2.356}, "mean_of_all_stacks": {"electron_barrier_ev": 1.891, "hole_barrier_ev": 2.466, "percent_with_a_gap": 100.0}, "partly_crystallised": false, "strongest_bragg_peak_of_the_cations": 0.287, "mean_atom_of_the_channel_faces": {"bonds_to_insulator_anions": 2.0, "bonds_to_insulator_cations": 0.0, "bonds_along_the_face": 0.0, "share_with_under_four_bonds": 0.0}, "largest_force_left_ev_angstrom": 0.073, "quench_ps": 13.8, "structure_from_learned_potential": {"lattice_angstrom": [[8.708, 4.354, 0.0], [-4.354, 8.708, 0.0], [0.0, 0.0, 32.032]], "sites_fractional": [["Si", 0.0321, 0.0168, 0.4128], ["Si", 0.3201, 0.1052, 0.4041], ["Si", 0.1717, 0.382, 0.4073], ["Si", 0.5281, 0.5221, 0.4105], ["Si", 0.3891, 0.7966, 0.4035], ["Si", 0.6707, 0.8939, 0.4084], ["Si", 0.602, 0.2017, 0.4053], ["Si", 0.8865, 0.2974, 0.4043], ["Si", 0.8136, 0.6048, 0.4034], ["Si", 0.1011, 0.6992, 0.4056], ["C", 0.2481, 0.2487, 0.3723], ["C", 0.3511, 0.951, 0.3712], ["C", 0.4523, 0.649, 0.3724], ["C", 0.5483, 0.358, 0.3759], ["C", 0.6478, 0.0485, 0.3732], ["C", 0.7485, 0.7555, 0.3735], ["C", 0.85, 0.4497, 0.371], ["C", 0.9516, 0.1454, 0.3749], ["C", 0.0507, 0.8576, 0.3763], ["C", 0.1512, 0.5444, 0.3746], ["Si", 0.099, 0.1979, 0.3389], ["Si", 0.1991, 0.902, 0.3394], ["Si", 0.3015, 0.5959, 0.34], ["Si", 0.3998, 0.3046, 0.3403], ["Si", 0.5008, 0.9999, 0.3383], ["Si", 0.6008, 0.7009, 0.3388], ["Si", 0.698, 0.4015, 0.3392], ["Si", 0.8007, 0.0956, 0.3403], ["Si", 0.8998, 0.8061, 0.3408], ["Si", 0.001, 0.4989, 0.3388], ["C", 0.15, 0.05, 0.3058], ["C", 0.45, 0.15, 0.3058], ["C", 0.35, 0.45, 0.3058], ["C", 0.65, 0.55, 0.3058], ["C", 0.55, 0.85, 0.3058], ["C", 0.85, 0.95, 0.3058], ["C", 0.75, 0.25, 0.3058], ["C", 0.05, 0.35, 0.3058], ["C", 0.95, 0.65, 0.3058], ["C", 0.25, 0.75, 0.3058], ["Si", 0.0, 0.0, 0.2719], ["Si", 0.3, 0.1, 0.2719], ["Si", 0.2, 0.4, 0.2719], ["Si", 0.5, 0.5, 0.2719], ["Si", 0.4, 0.8, 0.2719], ["Si", 0.7, 0.9, 0.2719], ["Si", 0.6, 0.2, 0.2719], ["Si", 0.9, 0.3, 0.2719], ["Si", 0.8, 0.6, 0.2719], ["Si", 0.1, 0.7, 0.2719], ["C", 0.25, 0.25, 0.2379], ["C", 0.35, 0.95, 0.2379], ["C", 0.45, 0.65, 0.2379], ["C", 0.55, 0.35, 0.2379], ["C", 0.65, 0.05, 0.2379], ["C", 0.75, 0.75, 0.2379], ["C", 0.85, 0.45, 0.2379], ["C", 0.95, 0.15, 0.2379], ["C", 0.05, 0.85, 0.2379], ["C", 0.15, 0.55, 0.2379], ["Si", 0.1, 0.2, 0.2039], ["Si", 0.2, 0.9, 0.2039], ["Si", 0.3, 0.6, 0.2039], ["Si", 0.4, 0.3, 0.2039], ["Si", 0.5, 1.0, 0.2039], ["Si", 0.6, 0.7, 0.2039], ["Si", 0.7, 0.4, 0.2039], ["Si", 0.8, 0.1, 0.2039], ["Si", 0.9, 0.8, 0.2039], ["Si", 1.0, 0.5, 0.2039], ["C", 0.15, 0.05, 0.1699], ["C", 0.45, 0.15, 0.1699], ["C", 0.35, 0.45, 0.1699], ["C", 0.65, 0.55, 0.1699], ["C", 0.55, 0.85, 0.1699], ["C", 0.85, 0.95, 0.1699], ["C", 0.75, 0.25, 0.1699], ["C", 0.05, 0.35, 0.1699], ["C", 0.95, 0.65, 0.1699], ["C", 0.25, 0.75, 0.1699], ["Si", 0.0, 0.0, 0.1359], ["Si", 0.3, 0.1, 0.1359], ["Si", 0.2, 0.4, 0.1359], ["Si", 0.5, 0.5, 0.1359], ["Si", 0.4, 0.8, 0.1359], ["Si", 0.7, 0.9, 0.1359], ["Si", 0.6, 0.2, 0.1359], ["Si", 0.9, 0.3, 0.1359], ["Si", 0.8, 0.6, 0.1359], ["Si", 0.1, 0.7, 0.1359], ["C", 0.25, 0.25, 0.1019], ["C", 0.35, 0.95, 0.1019], ["C", 0.45, 0.65, 0.1019], ["C", 0.55, 0.35, 0.1019], ["C", 0.65, 0.05, 0.1019], ["C", 0.75, 0.75, 0.1019], ["C", 0.85, 0.45, 0.1019], ["C", 0.95, 0.15, 0.1019], ["C", 0.05, 0.85, 0.1019], ["C", 0.15, 0.55, 0.1019], ["Si", 0.0961, 0.2025, 0.0691], ["Si", 0.1978, 0.8999, 0.0647], ["Si", 0.3012, 0.5996, 0.0671], ["Si", 0.401, 0.2942, 0.0688], ["Si", 0.4968, 0.9942, 0.0663], ["Si", 0.5998, 0.6981, 0.0677], ["Si", 0.6999, 0.3996, 0.0691], ["Si", 0.799, 0.1017, 0.0683], ["Si", 0.9028, 0.804, 0.0666], ["Si", 0.9994, 0.5049, 0.0688], ["C", 0.1374, 0.0564, 0.0333], ["C", 0.4446, 0.1431, 0.0321], ["C", 0.3539, 0.4433, 0.0363], ["C", 0.6524, 0.5468, 0.0348], ["C", 0.5476, 0.8428, 0.0311], ["C", 0.8489, 0.9558, 0.0328], ["C", 0.7465, 0.252, 0.0349], ["C", 0.0477, 0.3556, 0.0366], ["C", 0.9532, 0.6528, 0.0325], ["C", 0.2518, 0.747, 0.0272], ["Si", 0.9801, 0.0372, 0.9963], ["Si", 0.2808, 0.1166, 0.9998], ["Si", 0.2022, 0.3952, 0.0047], ["Si", 0.5069, 0.4777, 0.0028], ["Si", 0.4168, 0.763, 0.9926], ["Si", 0.7005, 0.8994, 1.0], ["Si", 0.6004, 0.1918, 0.0005], ["Si", 0.8937, 0.3213, 0.0033], ["Si", 0.7981, 0.6059, 0.001], ["Si", 0.1038, 0.671, 0.9945], ["O", 0.4353, 0.1065, 0.9145], ["O", 0.1608, 0.5243, 0.9763], ["Ti", 0.8669, 0.8327, 0.7536], ["Ti", 0.6234, 0.8254, 0.6736], ["Si", 0.3311, 0.2609, 0.5539], ["Si", 0.4276, 0.2108, 0.876], ["O", 0.3577, 0.7834, 0.6117], ["Si", 0.6487, 0.1133, 0.8226], ["O", 0.7439, 0.1989, 0.7908], ["O", 0.0658, 0.1967, 0.7157], ["O", 0.9043, 0.4211, 0.7981], ["Ti", 0.07, 0.6946, 0.5312], ["O", 0.1529, 0.9, 0.8938], ["O", 0.8182, 0.323, 0.7224], ["O", 0.4859, 0.6901, 0.7939], ["O", 0.7535, 0.935, 0.4488], ["O", 0.4714, 0.2456, 0.5802], ["O", 0.9866, 0.9696, 0.7547], ["O", 0.1918, 0.0554, 0.4332], ["O", 0.2468, 0.2634, 0.977], ["Ti", 0.8423, 0.9407, 0.4996], ["O", 0.5541, 0.3375, 0.9765], ["O", 0.9423, 0.1897, 0.9766], ["O", 0.9318, 0.7917, 0.4998], ["O", 0.3394, 0.535, 0.6368], ["O", 0.7265, 0.1283, 0.5894], ["O", 0.7336, 0.9982, 0.8482], ["O", 0.402, 0.8785, 0.8505], ["O", 0.3262, 0.1303, 0.8432], ["O", 0.4601, 0.1507, 0.4295], ["Si", 0.2495, 0.6626, 0.6191], ["O", 0.2464, 0.7509, 0.4281], ["O", 0.4766, 0.9393, 0.6673], ["Si", 0.7709, 0.8349, 0.8521], ["O", 0.1445, 0.5906, 0.4906], ["O", 0.9554, 0.6502, 0.4274], ["Si", 0.3745, 0.0011, 0.8147], ["O", 0.3912, 0.4293, 0.8073], ["O", 0.3739, 0.6176, 0.8647], ["O", 0.6817, 0.5556, 0.4299], ["O", 0.2928, 0.1984, 0.7498], ["O", 0.4475, 0.5537, 0.4535], ["O", 0.5781, 0.2235, 0.8542], ["Ti", 0.1329, 0.0367, 0.5061], ["O", 0.7496, 0.7512, 0.9764], ["O", 0.4973, 0.9837, 0.5859], ["Ti", 0.9397, 0.2867, 0.6816], ["O", 0.6527, 0.0473, 0.9765], ["O", 0.1777, 0.6337, 0.575], ["O", 0.4611, 0.6089, 0.9754], ["O", 0.9137, 0.617, 0.5548], ["O", 0.1363, 0.7071, 0.6537], ["O", 0.6313, 0.7457, 0.8629], ["O", 0.9386, 0.6885, 0.7256], ["O", 0.2019, 0.2654, 0.586], ["O", 0.3513, 0.4067, 0.5307], ["Si", 0.3944, 0.9383, 0.623], ["O", 0.6521, 0.4523, 0.7702], ["O", 0.3602, 0.3586, 0.8856], ["Ti", 0.8463, 0.498, 0.5903], ["O", 0.8903, 0.8141, 0.8867], ["O", 0.7119, 0.9192, 0.5401], ["Si", 0.0686, 0.3864, 0.801], ["O", 0.1484, 0.4588, 0.8406], ["Ti", 0.9946, 0.6154, 0.6771], ["Si", 0.7825, 0.348, 0.7716], ["O", 0.8468, 0.4614, 0.9767], ["Si", 0.662, 0.9705, 0.5849], ["Ti", 0.2283, 0.327, 0.7187], ["O", 0.7214, 0.8734, 0.7182], ["O", 0.1722, 0.8719, 0.521], ["Si", 0.4616, 0.5122, 0.6703], ["O", 0.258, 0.0301, 0.6229], ["O", 0.8612, 0.6011, 0.6396], ["Si", 0.3115, 0.4692, 0.851], ["O", 0.5523, 0.3826, 0.6554], ["O", 0.2531, 0.0062, 0.9637], ["O", 0.0232, 0.3438, 0.4297], ["O", 0.9653, 0.9622, 0.9519], ["O", 0.3941, 0.4753, 0.7167], ["O", 0.8205, 0.7846, 0.8064], ["O", 0.527, 0.0347, 0.7962], ["Ti", 0.9171, 0.1913, 0.5857], ["O", 0.822, 0.3156, 0.6314], ["O", 0.7091, 0.8747, 0.6242], ["Ti", 0.3046, 0.4982, 0.4857], ["Ti", 0.4834, 0.5209, 0.7691], ["O", 0.9809, 0.0318, 0.4614], ["Si", 0.0161, 0.851, 0.9181], ["Ti", 0.1279, 0.0933, 0.7655], ["O", 0.0296, 0.1635, 0.6348], ["Ti", 0.3252, 0.9501, 0.9148], ["O", 0.9728, 0.067, 0.5401], ["O", 0.2677, 0.3683, 0.4477], ["O", 0.6665, 0.4568, 0.5784], ["O", 0.9319, 0.3455, 0.5603], ["O", 0.0727, 0.2177, 0.8039], ["O", 0.2804, 0.1458, 0.5199], ["Si", 0.1985, 0.1828, 0.63], ["O", 0.2538, 0.9588, 0.7838], ["O", 0.5239, 0.8437, 0.4293], ["O", 0.0568, 0.7261, 0.9492], ["O", 0.421, 0.8275, 0.9454], ["Si", 0.478, 0.7287, 0.8437], ["O", 0.0512, 0.433, 0.6779], ["O", 0.1414, 0.4395, 0.7587], ["Ti", 0.6224, 0.3085, 0.6085], ["O", 0.7457, 0.2493, 0.4297], ["O", 0.2769, 0.2653, 0.6651], ["O", 0.5535, 0.6495, 0.6777]]}, "structure_after_r2scan": {"lattice_angstrom": [[8.708, 4.354, 0.0], [-4.354, 8.708, 0.0], [0.0, 0.0, 32.032]], "sites_fractional": [["Si", 0.0305, 0.0163, 0.4125], ["Si", 0.3215, 0.106, 0.4041], ["Si", 0.1715, 0.3821, 0.4088], ["Si", 0.528, 0.5207, 0.4115], ["Si", 0.3902, 0.7974, 0.4041], ["Si", 0.6726, 0.8894, 0.4082], ["Si", 0.6028, 0.2015, 0.4056], ["Si", 0.8865, 0.2973, 0.4048], ["Si", 0.8133, 0.605, 0.4042], ["Si", 0.1012, 0.6994, 0.4065], ["C", 0.2488, 0.2501, 0.3732], ["C", 0.3515, 0.9515, 0.3717], ["C", 0.4522, 0.6485, 0.3734], ["C", 0.5493, 0.358, 0.3763], ["C", 0.6496, 0.0472, 0.3741], ["C", 0.7486, 0.7534, 0.3733], ["C", 0.8501, 0.45, 0.3718], ["C", 0.9518, 0.1457, 0.3752], ["C", 0.0509, 0.8577, 0.3768], ["C", 0.1511, 0.5441, 0.3756], ["Si", 0.1, 0.1986, 0.3392], ["Si", 0.1996, 0.9023, 0.3396], ["Si", 0.3015, 0.5958, 0.3406], ["Si", 0.4002, 0.3049, 0.3405], ["Si", 0.5015, 0.9997, 0.3387], ["Si", 0.6004, 0.7001, 0.3391], ["Si", 0.6985, 0.4021, 0.3395], ["Si", 0.8011, 0.0955, 0.3404], ["Si", 0.8998, 0.8053, 0.3408], ["Si", 0.0011, 0.4987, 0.3393], ["C", 0.15, 0.05, 0.3058], ["C", 0.45, 0.15, 0.3058], ["C", 0.35, 0.45, 0.3058], ["C", 0.65, 0.55, 0.3058], ["C", 0.55, 0.85, 0.3058], ["C", 0.85, 0.95, 0.3058], ["C", 0.75, 0.25, 0.3058], ["C", 0.05, 0.35, 0.3058], ["C", 0.95, 0.65, 0.3058], ["C", 0.25, 0.75, 0.3058], ["Si", 0.0, 0.0, 0.2719], ["Si", 0.3, 0.1, 0.2719], ["Si", 0.2, 0.4, 0.2719], ["Si", 0.5, 0.5, 0.2719], ["Si", 0.4, 0.8, 0.2719], ["Si", 0.7, 0.9, 0.2719], ["Si", 0.6, 0.2, 0.2719], ["Si", 0.9, 0.3, 0.2719], ["Si", 0.8, 0.6, 0.2719], ["Si", 0.1, 0.7, 0.2719], ["C", 0.25, 0.25, 0.2379], ["C", 0.35, 0.95, 0.2379], ["C", 0.45, 0.65, 0.2379], ["C", 0.55, 0.35, 0.2379], ["C", 0.65, 0.05, 0.2379], ["C", 0.75, 0.75, 0.2379], ["C", 0.85, 0.45, 0.2379], ["C", 0.95, 0.15, 0.2379], ["C", 0.05, 0.85, 0.2379], ["C", 0.15, 0.55, 0.2379], ["Si", 0.1, 0.2, 0.2039], ["Si", 0.2, 0.9, 0.2039], ["Si", 0.3, 0.6, 0.2039], ["Si", 0.4, 0.3, 0.2039], ["Si", 0.5, 1.0, 0.2039], ["Si", 0.6, 0.7, 0.2039], ["Si", 0.7, 0.4, 0.2039], ["Si", 0.8, 0.1, 0.2039], ["Si", 0.9, 0.8, 0.2039], ["Si", 1.0, 0.5, 0.2039], ["C", 0.15, 0.05, 0.1699], ["C", 0.45, 0.15, 0.1699], ["C", 0.35, 0.45, 0.1699], ["C", 0.65, 0.55, 0.1699], ["C", 0.55, 0.85, 0.1699], ["C", 0.85, 0.95, 0.1699], ["C", 0.75, 0.25, 0.1699], ["C", 0.05, 0.35, 0.1699], ["C", 0.95, 0.65, 0.1699], ["C", 0.25, 0.75, 0.1699], ["Si", 0.0, 0.0, 0.1359], ["Si", 0.3, 0.1, 0.1359], ["Si", 0.2, 0.4, 0.1359], ["Si", 0.5, 0.5, 0.1359], ["Si", 0.4, 0.8, 0.1359], ["Si", 0.7, 0.9, 0.1359], ["Si", 0.6, 0.2, 0.1359], ["Si", 0.9, 0.3, 0.1359], ["Si", 0.8, 0.6, 0.1359], ["Si", 0.1, 0.7, 0.1359], ["C", 0.25, 0.25, 0.1019], ["C", 0.35, 0.95, 0.1019], ["C", 0.45, 0.65, 0.1019], ["C", 0.55, 0.35, 0.1019], ["C", 0.65, 0.05, 0.1019], ["C", 0.75, 0.75, 0.1019], ["C", 0.85, 0.45, 0.1019], ["C", 0.95, 0.15, 0.1019], ["C", 0.05, 0.85, 0.1019], ["C", 0.15, 0.55, 0.1019], ["Si", 0.0964, 0.2018, 0.0691], ["Si", 0.1989, 0.8997, 0.0649], ["Si", 0.3019, 0.5994, 0.0672], ["Si", 0.4011, 0.2948, 0.0691], ["Si", 0.4977, 0.9946, 0.0668], ["Si", 0.6002, 0.6979, 0.0679], ["Si", 0.7, 0.3997, 0.0691], ["Si", 0.7998, 0.1014, 0.0681], ["Si", 0.9035, 0.8036, 0.0665], ["Si", 0.9999, 0.5045, 0.0688], ["C", 0.1394, 0.0556, 0.0334], ["C", 0.4461, 0.1443, 0.0333], ["C", 0.3536, 0.443, 0.0369], ["C", 0.6526, 0.547, 0.0353], ["C", 0.5491, 0.8435, 0.032], ["C", 0.8513, 0.9552, 0.0326], ["C", 0.747, 0.2521, 0.0354], ["C", 0.0476, 0.3543, 0.0371], ["C", 0.9551, 0.6533, 0.0325], ["C", 0.2547, 0.7476, 0.028], ["Si", 0.9838, 0.0368, 0.9968], ["Si", 0.2852, 0.1171, 0.0013], ["Si", 0.202, 0.3941, 0.0055], ["Si", 0.5065, 0.478, 0.0036], ["Si", 0.4204, 0.7643, 0.9939], ["Si", 0.7013, 0.8992, 0.0008], ["Si", 0.6009, 0.1926, 0.0016], ["Si", 0.8938, 0.3203, 0.0039], ["Si", 0.7991, 0.6054, 0.0017], ["Si", 0.109, 0.6722, 0.9957], ["O", 0.4558, 0.1141, 0.9154], ["O", 0.1595, 0.5233, 0.9778], ["Ti", 0.9444, 0.8309, 0.7532], ["Ti", 0.7182, 0.7846, 0.6673], ["Si", 0.383, 0.2419, 0.5476], ["Si", 0.4708, 0.2145, 0.8762], ["O", 0.4168, 0.8106, 0.6107], ["Si", 0.6983, 0.1221, 0.8227], ["O", 0.7863, 0.2231, 0.7935], ["O", 0.1245, 0.2076, 0.7147], ["O", 0.9589, 0.4366, 0.7987], ["Ti", 0.108, 0.7111, 0.5319], ["O", 0.1813, 0.9074, 0.8943], ["O", 0.877, 0.3326, 0.7244], ["O", 0.5271, 0.7018, 0.7901], ["O", 0.7637, 0.9102, 0.4489], ["O", 0.5457, 0.2542, 0.5592], ["O", 0.0307, 0.99, 0.7564], ["O", 0.1919, 0.0577, 0.4337], ["O", 0.2465, 0.2617, 0.9782], ["Ti", 0.8497, 0.9384, 0.4981], ["O", 0.5541, 0.3377, 0.9778], ["O", 0.9407, 0.1882, 0.9775], ["O", 0.9415, 0.7951, 0.509], ["O", 0.4009, 0.5516, 0.6308], ["O", 0.792, 0.1416, 0.5918], ["O", 0.7925, 0.0037, 0.8433], ["O", 0.4426, 0.8883, 0.8482], ["O", 0.3745, 0.1432, 0.8405], ["O", 0.4609, 0.1519, 0.4298], ["Si", 0.3146, 0.6807, 0.6123], ["O", 0.2474, 0.7518, 0.4288], ["O", 0.5629, 0.8893, 0.6752], ["Si", 0.8193, 0.8394, 0.848], ["O", 0.1478, 0.5933, 0.491], ["O", 0.9544, 0.653, 0.4288], ["Si", 0.4232, 0.0128, 0.8127], ["O", 0.4503, 0.44, 0.805], ["O", 0.4259, 0.6274, 0.8627], ["O", 0.681, 0.5575, 0.4309], ["O", 0.3501, 0.2116, 0.7491], ["O", 0.4477, 0.5419, 0.4554], ["O", 0.6277, 0.2147, 0.8591], ["Ti", 0.159, 0.0495, 0.5009], ["O", 0.751, 0.7511, 0.9776], ["O", 0.559, 0.0327, 0.6064], ["Ti", 0.9933, 0.3007, 0.6819], ["O", 0.6527, 0.0475, 0.9782], ["O", 0.2573, 0.6603, 0.5657], ["O", 0.4594, 0.6092, 0.9768], ["O", 0.9827, 0.6395, 0.5698], ["O", 0.1899, 0.7117, 0.6449], ["O", 0.6754, 0.7581, 0.858], ["O", 0.0582, 0.7056, 0.7296], ["O", 0.2958, 0.191, 0.5876], ["O", 0.3424, 0.3976, 0.5351], ["Si", 0.4644, 0.9407, 0.6378], ["O", 0.7086, 0.4751, 0.7689], ["O", 0.4154, 0.3686, 0.8839], ["Ti", 0.9066, 0.5077, 0.5989], ["O", 0.9256, 0.8142, 0.8857], ["O", 0.7181, 0.9573, 0.5393], ["Si", 0.1225, 0.399, 0.8003], ["O", 0.2049, 0.4688, 0.8396], ["Ti", 0.0605, 0.6348, 0.6778], ["Si", 0.835, 0.3654, 0.7725], ["O", 0.847, 0.4606, 0.9779], ["Si", 0.7101, 0.9918, 0.5881], ["Ti", 0.285, 0.3408, 0.7184], ["O", 0.8129, 0.8354, 0.7123], ["O", 0.1943, 0.8831, 0.515], ["Si", 0.5152, 0.501, 0.664], ["O", 0.3308, 0.0271, 0.6524], ["O", 0.9006, 0.6244, 0.6494], ["Si", 0.3686, 0.4778, 0.8488], ["O", 0.5852, 0.3608, 0.6459], ["O", 0.2752, 0.0038, 0.9655], ["O", 0.022, 0.3425, 0.4308], ["O", 0.9846, 0.966, 0.9514], ["O", 0.4512, 0.4782, 0.7121], ["O", 0.8788, 0.7816, 0.8043], ["O", 0.5774, 0.0455, 0.7956], ["Ti", 0.9849, 0.2043, 0.5873], ["O", 0.88, 0.3287, 0.6344], ["O", 0.7724, 0.8747, 0.6184], ["Ti", 0.3057, 0.4933, 0.489], ["Ti", 0.5361, 0.5334, 0.7654], ["O", 0.9826, 0.0312, 0.462], ["Si", 0.0442, 0.8569, 0.9185], ["Ti", 0.1798, 0.1077, 0.764], ["O", 0.0927, 0.1667, 0.6359], ["Ti", 0.3509, 0.9551, 0.9166], ["O", 0.0225, 0.0923, 0.5409], ["O", 0.2597, 0.3662, 0.4513], ["O", 0.7358, 0.4667, 0.5786], ["O", 0.0186, 0.3699, 0.5701], ["O", 0.126, 0.2306, 0.8029], ["O", 0.3212, 0.1409, 0.5116], ["Si", 0.2644, 0.1704, 0.6363], ["O", 0.3041, 0.9708, 0.7812], ["O", 0.5254, 0.8443, 0.4301], ["O", 0.0793, 0.7329, 0.9499], ["O", 0.4407, 0.8285, 0.9465], ["Si", 0.5216, 0.7413, 0.84], ["O", 0.1019, 0.4505, 0.6782], ["O", 0.1968, 0.4511, 0.7581], ["Ti", 0.6709, 0.3079, 0.599], ["O", 0.7463, 0.2472, 0.4304], ["O", 0.322, 0.2954, 0.6626], ["O", 0.6307, 0.6169, 0.6717]]}, "definitions": "The barrier for holes is the channel's valence edge less the insulator's, and that for electrons is the insulator's conduction edge less the channel's. By our own rule, the glass's valence edge passes over one filled level for every 20 anions, which in oxides usually puts it 0.2 to 0.7 eV under the highest, and with nitrogen can put it further. Its conduction edge passes over up to as many empty levels that are spread over fewer than ten atoms.", "run_times": ["r²SCAN and HSE06 on the channel's crystal in our DFT code (8 atoms): 9 s on 16 vCPUs (AMD EPYC).", "melt, quench and vibrations of the glass with PET-MAD, 6 runs (108 atoms): 1,523 to 1,794 s each on 4 vCPUs (AMD EPYC).", "r²SCAN relaxation of the glass in our DFT code, 6 runs (108 atoms): 120 to 545 s each on 16 vCPUs (AMD EPYC, Intel Xeon).", "levels of the glass in our DFT code, once with HSE06 and twice with dielectric-dependent PBE0, 6 runs (108 atoms): 301 to 599 s each on 16 vCPUs (AMD EPYC, Intel Xeon).", "melt and quench of the insulator on the channel with PET-MAD, 10 runs (240 atoms): 1,081 to 1,509 s each on 16 vCPUs (AMD EPYC).", "r²SCAN relaxation of the stack in our DFT code, 10 runs (240 atoms): 93 to 221 s each on 16 vCPUs (AMD EPYC, Intel Xeon)."]}